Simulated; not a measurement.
{"formula": "CuMn2O4", "space_group": "I4_1/amd", "property": "phonon spectrum", "method": {"name": "harmonic phonons by finite displacements in r²SCAN+U", "program": "Our DFT code for the forces and phonopy 4.13 for the interpolation, with our own scripts for the force constants and sums", "known_error": "In our tests of r²SCAN, 11 of 136 crystals with a measured structure had an imaginary mode, and in 7 crystals whose lowest mode was at 20i to 73i cm⁻¹, VASP's lay within 9 cm⁻¹ of it."}, "notes": ["The force constants are from frozen waves at 4 distinct wavevectors, on a superlattice that is at least 11 Å across.", "The electrons are smeared by 0.15 eV, which weakens any anomaly that comes from the Fermi surface.", "The zone's boundary is listed only where a wave doubles the cell.", "The forces are those of its calculated ferrimagnetic order at 0 K.", "r²SCAN can invent an imaginary mode in a magnetic metal: in our test it gave a stable ferromagnet (hcp Co) a large one, in two programs.", "The k-points can move a metal's low modes far: in our tests a denser mesh raised one by half in one metal, and made a large imaginary one real in another.", "The dispersion's lines are in the reciprocal axes of the conventional cell, and run from Γ up to the wave that doubles the primitive cell. A point with * is interpolated, which is least sure for the lowest branches, and can make a real mode imaginary. A mode with * that lies below the lowest calculated one may be the interpolation's own error.", "A negative frequency is an imaginary one.", "Wavevectors q are in the reciprocal axes of the conventional cell.", "The remaining notes are on the crystal's structure and ground state.", "r²SCAN binds monovalent Cu in oxides too weakly against divalent Cu and the metal, by about 0.1 eV for each Cu atom in our test against measurement. So it makes Cu₂O unstable against CuO and Cu, though the real one is stable.", "r²SCAN+U can choose the wrong magnetic order, or give one to a crystal that really has none.", "With a U, an order of the d orbitals can distort a crystal far more than it really does."], "caution": "Some of these results are doubtful; see the notes after them.", "structure": {"origin_choice": 2, "cell": {"a": 5.797, "c": 8.796}, "sites": [["Cu", "4a", 0, 0.75, 0.125], ["Mn", "8d", 0, 0, 0.5], ["O", "16h", 0, 0.0261, 0.2574]], "relaxed_in": "r²SCAN+U (U = 1.7 eV on Mn)", "starting_structure": "a calculated one from the Materials Project"}, "values": {"has_imaginary_modes": true, "most_imaginary_frequency_cm-1": -109, "most_imaginary_at": "Γ", "highest_frequency_cm-1": 610, "optical_frequencies_at_gamma_cm-1": [-109, 83, 83, 141, 141, 152, 156, 158, 158, 160, 160, 199, 248, 262, 280, 280, 282, 312, 327, 335, 377, 377, 378, 406, 406, 417, 444, 470, 470, 471, 487, 487, 503, 533, 550, 550, 571, 588, 610], "frequencies_at_zone_boundary_cm-1": {"q = (1/2, 0, 1/2)": [-70, 49, 87, 98, 113, 127, 129, 137, 147, 157, 158, 170, 199, 230, 244, 244, 246, 263, 274, 281, 310, 338, 344, 354, 362, 392, 393, 398, 428, 455, 459, 462, 487, 489, 490, 501, 508, 514, 545, 580, 591, 592], "q = (1/2, 1/2, 0)": [-45, -45, 105, 105, 125, 125, 143, 143, 159, 159, 163, 163, 225, 225, 250, 250, 254, 254, 266, 266, 320, 320, 333, 333, 391, 391, 411, 411, 435, 435, 473, 473, 488, 488, 520, 520, 528, 528, 541, 541, 567, 567], "q = (0, 0, 1)": [86, 86, 120, 120, 122, 122, 131, 131, 147, 147, 147, 147, 240, 240, 241, 241, 258, 258, 291, 291, 308, 308, 320, 320, 371, 371, 392, 392, 413, 413, 471, 471, 471, 471, 477, 477, 550, 550, 554, 554, 593, 593]}, "dispersion_cm-1": {"(ζ, 0, 0)": {"ζ = 0": [-109, 0, 0, 0, 83, 83, 141, 141, 152, 156, 158, 158, 160, 160, 199, 248, 262, 280, 280, 282, 312, 327, 335, 377, 377, 378, 406, 406, 417, 444, 470, 470, 471, 487, 487, 503, 533, 550, 550, 571, 588, 610], "ζ = 1/6*": [-110, 22, 28, 69, 83, 89, 140, 150, 153, 154, 155, 160, 162, 166, 205, 246, 259, 277, 280, 285, 318, 326, 343, 367, 376, 379, 403, 410, 425, 444, 460, 468, 474, 487, 493, 500, 524, 544, 560, 567, 589, 605], "ζ = 1/2*": [-71, 64, 83, 86, 110, 121, 126, 138, 148, 165, 167, 175, 194, 228, 230, 243, 264, 264, 270, 295, 303, 327, 332, 358, 382, 388, 391, 403, 421, 458, 459, 461, 486, 488, 490, 501, 508, 514, 545, 582, 586, 594], "ζ = 1": [86, 86, 120, 120, 122, 122, 131, 131, 147, 147, 147, 147, 240, 240, 241, 241, 258, 258, 291, 291, 308, 308, 320, 320, 371, 371, 392, 392, 413, 413, 471, 471, 471, 471, 477, 477, 550, 550, 554, 554, 593, 593]}, "(ζ, ζ, 0)": {"ζ = 0": [-109, 0, 0, 0, 83, 83, 141, 141, 152, 156, 158, 158, 160, 160, 199, 248, 262, 280, 280, 282, 312, 327, 335, 377, 377, 378, 406, 406, 417, 444, 470, 470, 471, 487, 487, 503, 533, 550, 550, 571, 588, 610], "ζ = 1/8*": [-111, 25, 43, 67, 84, 88, 145, 150, 152, 155, 156, 158, 162, 163, 207, 246, 258, 278, 279, 285, 320, 326, 345, 368, 372, 382, 401, 408, 429, 445, 458, 471, 472, 489, 492, 499, 522, 548, 557, 567, 589, 604], "ζ = 1/4*": [-105, 44, 75, 90, 100, 122, 140, 149, 150, 154, 160, 164, 169, 188, 223, 242, 250, 273, 274, 293, 322, 338, 343, 363, 370, 381, 393, 406, 438, 454, 461, 475, 477, 489, 494, 496, 509, 546, 555, 559, 588, 591], "ζ = 1/2": [-45, -45, 105, 105, 125, 125, 143, 143, 159, 159, 163, 163, 225, 225, 250, 250, 254, 254, 266, 266, 320, 320, 333, 333, 391, 391, 411, 411, 435, 435, 473, 473, 488, 488, 520, 520, 528, 528, 541, 541, 567, 567]}, "(0, 0, ζ)": {"ζ = 0": [-109, 0, 0, 0, 83, 83, 141, 141, 152, 156, 158, 158, 160, 160, 199, 248, 262, 280, 280, 282, 312, 327, 335, 377, 377, 378, 406, 406, 417, 444, 470, 470, 471, 487, 487, 503, 533, 550, 550, 571, 588, 610], "ζ = 1/2*": [51, 60, 60, 90, 114, 114, 134, 134, 144, 149, 149, 152, 190, 190, 211, 261, 265, 268, 271, 271, 316, 329, 346, 346, 347, 379, 402, 407, 407, 446, 455, 470, 470, 484, 484, 496, 540, 550, 550, 568, 587, 604], "ζ = 1": [86, 86, 120, 120, 122, 122, 131, 131, 147, 147, 147, 147, 240, 240, 241, 241, 258, 258, 291, 291, 308, 308, 320, 320, 371, 371, 392, 392, 413, 413, 471, 471, 471, 471, 477, 477, 550, 550, 554, 554, 593, 593]}}, "density_of_states": {"bin_width_cm-1": 40, "percent_of_modes": [1, 3, 6, 12, 7, 4, 11, 3, 8, 7, 5, 8, 10, 6, 7, 0], "percent_imaginary": 1.8}, "mean_frequency_cm-1": null, "zero_point_energy_meV_per_atom": null, "vibrational_entropy_J_per_K_mol_atoms": null, "isochoric_heat_capacity_J_per_K_mol_atoms": null}, "ground_state": {"method": "r²SCAN+U", "program": "our DFT code", "energy_above_hull_meV_per_atom": 33, "magnetic_order": "ferrimagnetic", "kind_of_order_is_decided_in_this_method": false}, "notes_on_the_results": {"notes": ["The imaginary modes weren't calculated again with more k-points, although too few can make one where the bands are steep.", "There are imaginary modes at 3 of the 4 wavevectors that were calculated. The lowest calculated mode is 109i cm⁻¹ at Γ. It has 90% of its kinetic energy on O and 10% on Cu, and moves the atoms mostly along c. O moves furthest. So the crystal, as calculated, would distort at 0 K, unless zero-point motion prevents it. Heat can make such a structure stable, which harmonic phonons can't show.", "The sums over the modes don't count as values, since they need every mode to be real. With every imaginary mode, which is 1.8% of all, taken as a real one of the same size, the sums over the zone give a mean frequency of 319 cm⁻¹, a zero-point energy of 59.4 meV per atom, and at 298 K an entropy of 21.3 and a heat capacity of 20.0 J/(K·mol of atoms).", "It's calculated as a metal, without LO–TO splitting, so if the real crystal has a gap, the top of each band of modes may be too low.", "Its d or f orbitals are ordered, and how its modes split depends on which of their states the search found.", "The remaining notes are on the crystal's structure and ground state.", "The crystal's relaxation began in space group Fd-3m with 14 atoms in the primitive cell, and didn't keep that symmetry.", "The crystal comes out as a metal with its U, which suits insulators: a U favours moments, and an order of charges or orbitals that would open a gap can be missed."]}, "run_times": {"this_property": ["Our DFT code, r²SCAN+U single point, 35 runs (spin-polarised): from 15 s (14 atoms, 576 k-points) to 2.9 min (28 atoms, 288 k-points) on 16 vCPUs (AMD EPYC), summing to 67 min.", "phonopy, phonon spectrum and thermal properties from given force constants (14 atoms): 2 s on 4 vCPUs (Intel Xeon).", "phonopy, phonon density of states from given force constants (14 atoms): 2 s on 4 vCPUs (Intel Xeon).", "phonopy, phonon dispersion from given force constants (14 atoms): 2 s on 4 vCPUs (Intel Xeon).", "Together these used 18 vCPU-hours."]}}